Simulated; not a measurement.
{"formula": "BaAu2Sn2", "space_group": "I4/mmm", "property": "plasma frequency and Fermi velocity", "method": {"name": "r²SCAN", "program": "The DFT code and BoltzTraP2 26.3.1", "known_error": "In our tests on 28 metals, its plasma frequencies missed the measured ones by 13% in the median and were mostly too high, most of all in the magnets Fe and FeSn, at 1.7 and 2.6 times the measured."}, "notes": ["BoltzTraP2 interpolated the bands from 380 irreducible k-points. The sums over the Fermi surface are at 300 K, without spin–orbit coupling. The plasma frequency is Drude's, unscreened. All electrons are taken to have one mean free path λ, which isn't calculated. Correlations that make electrons heavier are left out."], "caution": "The crystal's structure or ground state is in some doubt; see the notes after the results.", "structure": {"cell": {"a": 4.906, "c": 11.14}, "sites": [["Ba", "2a", 0, 0, 0], ["Au", "4d", 0, 0.5, 0.25], ["Sn", "4e", 0, 0, 0.3679]], "relaxed_in": "r²SCAN", "starting_structure": "a calculated one from the Open Quantum Materials Database"}, "values": {"plasma_frequency_eV": 5.29, "rms_fermi_velocity_1e5_m_per_s": 8.76, "resistivity_times_mean_free_path_1e-16_ohm_m2": 15.8, "lowest_plasma_frequency_eV": 5.21, "highest_plasma_frequency_eV": 5.33, "resistivity_times_mean_free_path_along_best_axis_1e-16_ohm_m2": 15.3, "resistivity_times_mean_free_path_along_worst_axis_1e-16_ohm_m2": 16.9}, "ground_state": {"method": "r²SCAN", "program": "dft", "energy_above_hull_meV_per_atom": 31, "magnetic_order": "none"}, "notes_on_the_results": {"notes": ["The plasma frequency is 5.33 eV in the ab plane and 5.21 along c, with a root mean square of 5.29. On their own k-mesh, these sums have 0.37 states per eV and atom at the Fermi level.", "The resistivity times λ is 15.3 × 10⁻¹⁶ Ω m² in the ab plane and 16.9 along c, with a harmonic mean of 15.8.", "The remaining notes are on the crystal's structure and ground state.", "The crystal lies 31 meV per atom above another structure of this formula, a measured one (COD 4338536) in space group P4/nmm."]}, "run_times": {"this_property": ["r²SCAN single point with band energies, 2 runs (5 atoms, 400 k-points): 15 s (bands at 66 k-points) and 23 s (bands at 153 k-points) on 4 vCPUs (Intel Xeon).", "r²SCAN single point with band energies, 3 runs (5 atoms, 400 k-points): from 11 s to 22 s (both of those: bands at 320 k-points) on 16 vCPUs (Intel Xeon), summing to 46 s.", "BoltzTraP2, band interpolation and Boltzmann transport, 3 runs (5 atoms, 3 bands): from 6 s (66 irreducible k-points) to 10 s (380 irreducible k-points) on 4 vCPUs (AMD EPYC), summing to 22 s.", "Together these used 16 vCPU-minutes."]}}